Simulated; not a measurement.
{"formula": "ScNi5In7", "space_group": "Imm2", "property": "optical response and colour of a metal", "method": {"name": "r²SCAN", "program": "dft", "known_error": "In our tests on 21 metals, its reflectance near 633 nm missed the measured one by 4 percentage points in the median, but by 19 to 28 in copper, TiN and AuAl₂, and in an earlier test by 38 in VN."}, "notes": ["The spectrum is that of independent particles, without local fields or spin–orbit coupling. The free electrons' damping isn't calculated, but taken as 0.1 eV. The transitions between bands are smeared by 0.1 eV, and their lifetimes, which would smooth peaks and dips, are left out.", "A reflectance is a flat surface's at normal incidence, and the colour is that of its mirror reflection in daylight. They and ε are means over polarisations. The film is free-standing and has that mean ε, and the sunlight is AM1.5G. The sphere is far smaller than the wavelength, and a value for a range is a mean over photon energy.", "The lowest plasmon is taken as the first energy at which ε₁ rises through zero with an ε₂ under 2, or under 5 if that zero is sharp. The strongest peak of energy loss can lie far higher. Over 8 eV ε₁ often grazes zero, so the plasmon can be many eV wide, and another zero could have counted. Its energy hasn't been tested against measurement."], "caution": "The crystal's structure or ground state is in some doubt; see the notes after the results.", "structure": {"cell": {"a": 5.363, "b": 9.129, "c": 9.094}, "sites": [["Sc", "2a", 0, 0, 0], ["Ni", "2b", 0, 0.5, 0.2533], ["Ni", "8e", 0.2447, 0.2548, 0.743], ["In", "2a", 0, 0, 0.3394], ["In", "2a", 0, 0, 0.6768], ["In", "2b", 0, 0.5, 0.7253], ["In", "4d", 0, 0.3121, 0.4754], ["In", "4d", 0, 0.3323, 0.0118]], "relaxed_in": "r²SCAN", "starting_structure": "a guess, made by putting other elements into a known structure and scaling its cell"}, "values": {"unscreened_plasma_energy_of_free_electrons_eV": 2.85, "least_unscreened_plasma_energy_over_polarisations_eV": 2.52, "polarisation_of_plasmon_and_onset": "along c", "lowest_plasmon_eV": 12.9, "interband_onset_eV": null, "reflectance_percent": {"450 nm": 53, "550 nm": 53, "633 nm": 50, "650 nm": 51}, "permittivity_at_633_nm": {"ε1": 4.2, "ε2": 20}, "interband_ε2": {"0.5 eV": 87, "0.75 eV": 57, "1 eV": 37, "1.25 eV": 26, "1.5 eV": 18, "2 eV": 20, "3 eV": 16, "5 eV": 10}, "colour_CIELAB": {"L*": 78, "a*": -3, "b*": -1, "C*": 3}, "sunlight_absorbed_by_an_opaque_piece_percent": 42, "daylight_through_a_10_nm_film_percent": 21, "width_of_hyperbolic_range_eV": 0.0, "absorption_of_a_small_sphere_in_water_um2_per_um3": {"400 to 700 nm": 13, "700 to 1350 nm": 6.0}, "mean_interband_ε2_from_800_to_2500_nm": 42}, "ground_state": {"method": "r²SCAN", "program": "dft", "energy_above_hull_meV_per_atom": 113, "magnetic_order": "none", "kind_of_order_is_decided_in_this_method": false}, "notes_on_the_results": {"notes": ["The free electrons' plasma energy is 2.85 eV (2.6 along a, 2.5 along b and 3.4 along c). The plasmon is given for light polarised along c, where the crystal conducts best. That polarisation's ε₁ first rises through zero at 1.55 eV, but with an ε₂ of 20 that is too damped to count as a plasmon. The lowest zero that is sharp, or has little loss, is the plasmon at 12.90 eV.", "For light polarised along c, the ε₂ of the transitions between bands is already over 1 at 0.3 eV, the lowest energy that is looked at, so no onset is given. A clear window, in which it stays under 1 just above the plasmon, is looked for only where the plasmon lies under 5 eV.", "At 633 nm, depending on the polarisation, it reflects 47% along a, 49% along b and 56% along c, a contrast of 9 points.", "The absorption of a small sphere of it in water has no strong, clear peak between 0.5 and 5 eV, but rises to 50 μm² per μm³ by 5 eV. The sphere's plasmon needs ε₁ near −3.5 and a small ε₂.", "From 2.26 eV to 3.70 eV, ε₁ is negative for one polarisation and positive for another, and that is the widest of several such stretches. But to count as hyperbolic it has to be larger in size than ε₂ in both, and no such range is 0.05 eV wide. Within that stretch it comes nearest at 2.80 eV, where ε is −0.18 + 18i along a, 2.4 + 17i along b and −4.6 + 17i along c.", "The remaining notes are on the crystal's structure and ground state.", "The magnetic order is undecided, since the lowest states are too close to rank with confidence."]}, "run_times": {"this_property": ["r²SCAN single point with independent-particle optics (13 atoms, 256 k-points, 128-point k-mesh for the optics, 193 bands, k·p interpolation between the k-points): 3.9 min on 4 vCPUs (Intel Xeon)."]}}